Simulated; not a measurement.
{"formula": "Cs2ZnGe3Se8", "space_group": "P2_12_12_1", "property": "the gap and the moments in a hybrid functional", "method": {"name": "a hybrid functional, starting from the crystal as relaxed in r²SCAN+rVV10", "program": "dft", "settings": {"hybrid": "r2SCAN0"}, "run_in": "r²SCAN0", "as_run": ["The DFT code calculated the crystal as relaxed in r²SCAN+rVV10, with no atom moved, in r²SCAN0, which has 25% exact exchange at every range, with the rest of exchange and correlation from r²SCAN."], "in_general": "Bands and any moments are made self-consistent in the hybrid from the ground state's magnetic order, with atoms held and without spin–orbit coupling. The less a crystal screens, the more exact exchange it needs. In our tests against 125 nonmagnetic solids' measured gaps, HSE06 was mostly nearer where PBE0 gave under 5 eV, which averaged 0.5 too wide. PBE0 was nearer above. Beyond 6.5 eV both fell short. The DFT code gives the levels and the moments, and our own scripts find the band edges among them."}, "notes": ["The DFT code calculated the crystal as relaxed in r²SCAN+rVV10, with no atom moved, in r²SCAN0, which has 25% exact exchange at every range, with the rest of exchange and correlation from r²SCAN."], "structure": {"cell": {"a": 7.578, "b": 12.493, "c": 17.674}, "sites": [["Cs", "4a", 0.2462, 0.1837, 0.3488], ["Cs", "4a", 0.2475, 0.1213, 0.9472], ["Zn", "4a", 0.0094, 0.9985, 0.6522], ["Ge", "4a", 0.009, 0.5196, 0.3474], ["Ge", "4a", 0.2368, 0.5519, 0.6782], ["Ge", "4a", 0.2373, 0.5622, 0.017], ["Se", "4a", 0.0037, 0.8947, 0.0478], ["Se", "4a", 0.0062, 0.902, 0.2612], ["Se", "4a", 0.0157, 0.115, 0.7647], ["Se", "4a", 0.0201, 0.1176, 0.5406], ["Se", "4a", 0.2374, 0.3662, 0.6422], ["Se", "4a", 0.2406, 0.1282, 0.1505], ["Se", "4a", 0.2402, 0.374, 0.8444], ["Se", "4a", 0.2401, 0.3766, 0.0521]], "relaxed_in": "r²SCAN+rVV10", "starting_structure": "a measured one from the Crystallography Open Database"}, "values": {"band_gap_by_r²SCAN0_in_eV": 3.19}, "notes_on_the_results": {"notes": ["Band gap (r²SCAN0): 3.19 eV, direct, at a point near k = (0, 0.17, 0). r²SCAN+rVV10's own gap is 1.71 eV, and direct. Here k is in the reciprocal axes of the conventional cell."]}, "run_times": {"this_calculation": ["r²SCAN0 single point with band energies (56 atoms, 4 k-points, bands at 3 k-points): 5.5 min on 32 vCPUs (AMD EPYC)."]}}